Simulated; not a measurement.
{"formula": "CaF2", "space_group": "Fm-3m", "property": "a dopant's or impurity's charge states, levels and formation energy", "of": {"defect": "C on Ca's site"}, "series": ["Guests on Ca's site in CaF2 (Fm-3m)", "C on Ca's site in different crystals"], "results": {"r²SCAN": {"method": {"name": "r²SCAN supercell at one k-point, searched from several starting structures in PBEsol, corrected for its size, and set against HSE06's band edges", "program": "VASP 6.6.1 for the supercells and the alignment of the band edges, and our DFT code for the host's permittivities, gap in HSE06 and competing phases, with our own scripts for the search, the relaxations and the size correction", "known_error": "As it's run here, against 16 measured levels of s and p elements on a site (12 in Si or Ge), this method was 0.09 eV off on average, or 7% of the gap (34% at worst), where guessing mid-gap is 31% off. That passed our mark. It gave no value for 2 more. The tests of the method as it's run here weren't blind: the calculation, and our rules for which values count, were refined after results on those cases had been seen, though nothing was fitted to them. Formation energies were checked only for 8 interstitial 3d metals in Si, and were 0.43 eV (16%) from measured ones on average, and mostly too low.", "formation_energies": "They are VASP's, and aren't shifted to our DFT code's, since no repeat in that code gave one. Only one of the host's elements is set by our DFT code's formation energy of the host. VASP's PAW files here are lighter, and on 247 binary compounds such files' formation energies differed from our DFT code's by 2% on average, but by up to 0.6 eV an ion in oxides."}, "values": {"stable_charges": null, "transition_levels": null, "formation_energy_with_fermi_level_at_valence_band_top_eV": null, "formation_energy_with_fermi_level_in_mid_gap_eV": null}}, "HSE06": {"method": {"name": "HSE06 supercell at one k-point, with the atoms relaxed from where r²SCAN left them after a search in PBEsol, and corrected for its size", "program": "Our DFT code, after the semilocal runs in VASP 6.6.1, with our own scripts for the search, the relaxations and the size correction", "known_error": "As it's run here, against 18 measured levels of s and p elements on a site (13 in Si or Ge), this method was 0.08 eV off on average, or 9% of the gap (36% at worst), and mostly too high, where guessing mid-gap is 32% off. That passed our mark. The tests of the method as it's run here weren't blind: the calculation, and our rules for which values count, were refined after results on those cases had been seen, though nothing was fitted to them."}, "values": {"stable_charges": null, "transition_levels": null}}, "DD-RSH-CAM": {"method": {"name": "DD-RSH-CAM supercell at one k-point, with the atoms relaxed from where r²SCAN left them after a search in PBEsol, and corrected for its size", "program": "Our DFT code, after the semilocal runs in VASP 6.6.1, with our own scripts for the search, the relaxations and the size correction", "known_error": "As it's run here, against 16 measured levels of s and p elements on a site (13 in Si or Ge), this method was 0.10 eV off on average, or 10% of the gap (42% at worst), and mostly too high, where guessing mid-gap is 31% off. That passed our mark. It gave no value for 2 more. The tests of the method as it's run here weren't blind: the calculation, and our rules for which values count, were refined after results on those cases had been seen, though nothing was fitted to them."}, "values": {"stable_charges": null, "transition_levels": null}}}, "agreement": "No functional gave this defect settled charges or levels, so there are none to compare.", "explaining_quantities": {"about": "These are for the first supercell, and the charges that came out stable, except those whose energy is only an estimate. Each functional relaxes from the last one's structure, and stops once it's predicted to gain under 8 meV more (16 in r²SCAN, after its first step), so distances may be a few hundredths of an Å off its own minimum, or still the last one's. One k-point can split bonds that should be equal, by as much as 6% for a soft centre in a narrow gap, and so a splitting of that size doesn't show a real distortion. A guest's move off its site may be false too. Orbitals are Kohn–Sham ones at the supercell's one k-point, which misses the band edges, and count from that functional's own valence-band top with no correction for the cell's charge, so they aren't transition levels. The nearest atoms needn't all be bonded.", "host_band_edges_on_r²SCAN's_structure_with_the_mean_potentials_aligned": {"r²SCAN": {"valence_band_top_eV": 0.0, "conduction_band_bottom_eV": 8.04}, "HSE06": {"valence_band_top_eV": -1.04, "conduction_band_bottom_eV": 8.41}}, "r²SCAN": {"moments_and_shares": "within VASP's atomic spheres", "nearest_atoms_of_the_replaced_atom_Å": {"F": [2.35, 2.35, 2.35, 2.35, 2.35, 2.35, 2.35, 2.35]}, "by_charge": {"+2": {"is_settled": false, "nearest_atoms_Å": {"F": [1.31, 1.31, 1.32, 1.39, 2.98, 3.05, 3.06, 3.11]}, "guest_off_its_site_Å": 0.76, "largest_move_of_a_host_atom_Å": 1.09, "the_cell's_moment_μB": 0, "highest_filled_orbital": {"eV": 0.52, "percent_on_the_guest": 0}, "lowest_empty_orbital": {"eV": 8.1, "percent_on_the_guest": 9}}, "0": {"is_settled": false, "nearest_atoms_Å": {"F": [1.31, 1.5, 1.54, 2.81, 3.15], "Ca": [2.98, 3.07, 3.14]}, "guest_off_its_site_Å": 1.22, "largest_move_of_a_host_atom_Å": 2.41, "the_cell's_moment_μB": 0, "highest_filled_orbital": {"eV": 1.94, "percent_on_the_guest": 45}, "lowest_empty_orbital": {"eV": 8.29, "percent_on_the_guest": 36}}, "-1": {"is_settled": false, "nearest_atoms_Å": {"F": [1.31, 1.63, 2.88, 2.95, 3.13, 3.18], "Ca": [2.57, 3.07]}, "guest_off_its_site_Å": 1.47, "largest_move_of_a_host_atom_Å": 2.14, "the_cell's_moment_μB": 1, "moment_on_the_guest_μB": 0.45, "highest_filled_orbital": {"eV": 4.17, "percent_on_the_guest": 63}, "lowest_empty_orbital": {"eV": 7.0, "percent_on_the_guest": 56}}, "-2": {"is_settled": false, "nearest_atoms_Å": {"F": [1.33, 2.78, 2.79, 2.8, 3.01], "Ca": [2.58, 2.6, 2.6]}, "guest_off_its_site_Å": 1.82, "largest_move_of_a_host_atom_Å": 1.86, "the_cell's_moment_μB": 2, "moment_on_the_guest_μB": 0.8, "highest_filled_orbital": {"eV": 4.48, "percent_on_the_guest": 60}, "lowest_empty_orbital": {"eV": 7.3, "percent_on_the_guest": 48}}, "-3": {"is_settled": false, "nearest_atoms_Å": {"F": [1.78, 2.82, 2.94, 2.98, 3.0], "Ca": [2.36, 2.39, 2.41]}, "guest_off_its_site_Å": 2.19, "largest_move_of_a_host_atom_Å": 1.62, "the_cell's_moment_μB": 1, "moment_on_the_guest_μB": 0.42, "highest_filled_orbital": {"eV": 5.48, "percent_on_the_guest": 67}, "lowest_empty_orbital": {"eV": 6.81, "percent_on_the_guest": 57}}}}, "HSE06": {"moments_and_shares": "Hirshfeld's and Voronoi's, in our DFT code", "nearest_atoms_of_the_replaced_atom_Å": {"F": [2.35, 2.35, 2.35, 2.35, 2.35, 2.35, 2.35, 2.35]}, "by_charge": {"+2": {"is_settled": false, "nearest_atoms_Å": {"F": [1.29, 1.3, 1.3, 1.37, 3.02, 3.09, 3.09, 3.17]}, "guest_off_its_site_Å": 0.77, "largest_move_of_a_host_atom_Å": 1.1, "the_cell's_moment_μB": 0, "highest_filled_orbital": {"eV": 0.4, "percent_on_the_guest": 0}, "lowest_empty_orbital": {"eV": 9.59, "percent_on_the_guest": 2}}, "0": {"is_settled": false, "nearest_atoms_Å": {"F": [1.29, 1.48, 1.52, 2.84, 3.18], "Ca": [2.97, 3.07, 3.13]}, "guest_off_its_site_Å": 1.21, "largest_move_of_a_host_atom_Å": 2.38, "the_cell's_moment_μB": 0, "highest_filled_orbital": {"eV": 2.52, "percent_on_the_guest": 58}, "lowest_empty_orbital": {"eV": 9.96, "percent_on_the_guest": 5}}, "-1": {"is_settled": false, "nearest_atoms_Å": {"F": [1.29, 1.62, 2.9, 2.96, 3.14, 3.16], "Ca": [2.57, 3.08]}, "guest_off_its_site_Å": 1.48, "largest_move_of_a_host_atom_Å": 2.12, "the_cell's_moment_μB": 1, "moment_on_the_guest_μB": 0.66, "highest_filled_orbital": {"eV": 4.68, "percent_on_the_guest": 69}, "lowest_empty_orbital": {"eV": 8.49, "percent_on_the_guest": 60}}, "-2": {"is_settled": false, "nearest_atoms_Å": {"F": [1.32, 2.8, 2.81, 2.82, 2.99], "Ca": [2.57, 2.6, 2.6]}, "guest_off_its_site_Å": 1.84, "largest_move_of_a_host_atom_Å": 1.84, "the_cell's_moment_μB": 2, "moment_on_the_guest_μB": 1.27, "highest_filled_orbital": {"eV": 4.88, "percent_on_the_guest": 68}, "lowest_empty_orbital": {"eV": 8.72, "percent_on_the_guest": 57}}, "-3": {"is_settled": false, "nearest_atoms_Å": {"F": [1.79, 2.82, 2.95, 3.0, 3.0], "Ca": [2.36, 2.4, 2.41]}, "guest_off_its_site_Å": 2.18, "largest_move_of_a_host_atom_Å": 1.62, "the_cell's_moment_μB": 1, "moment_on_the_guest_μB": 0.7, "highest_filled_orbital": {"eV": 5.9, "percent_on_the_guest": 72}, "lowest_empty_orbital": {"eV": 8.21, "percent_on_the_guest": 63}}}}, "DD-RSH-CAM": {"moments_and_shares": "Hirshfeld's and Voronoi's, in our DFT code", "nearest_atoms_of_the_replaced_atom_Å": {"F": [2.35, 2.35, 2.35, 2.35, 2.35, 2.35, 2.35, 2.35]}, "by_charge": {"+2": {"is_settled": false, "nearest_atoms_Å": {"F": [1.28, 1.27, 1.28, 1.34, 3.03, 3.1, 3.11, 3.21]}, "guest_off_its_site_Å": 0.77, "largest_move_of_a_host_atom_Å": 1.12, "the_cell's_moment_μB": 0, "highest_filled_orbital": {"eV": 0.35, "percent_on_the_guest": 0}, "lowest_empty_orbital": {"eV": 13.56, "percent_on_the_guest": 1}}, "0": {"is_settled": false, "nearest_atoms_Å": {"F": [1.28, 1.42, 1.45, 2.89, 3.2], "Ca": [2.98, 3.05, 3.11]}, "guest_off_its_site_Å": 1.26, "largest_move_of_a_host_atom_Å": 2.32, "the_cell's_moment_μB": 0, "highest_filled_orbital": {"eV": 3.77, "percent_on_the_guest": 62}, "lowest_empty_orbital": {"eV": 13.93, "percent_on_the_guest": 2}}, "-1": {"is_settled": false, "nearest_atoms_Å": {"F": [1.27, 1.59, 2.94, 3.0, 3.16, 3.18], "Ca": [2.57, 3.13]}, "guest_off_its_site_Å": 1.47, "largest_move_of_a_host_atom_Å": 2.13, "the_cell's_moment_μB": 1, "moment_on_the_guest_μB": 0.68, "highest_filled_orbital": {"eV": 5.63, "percent_on_the_guest": 72}, "lowest_empty_orbital": {"eV": 12.94, "percent_on_the_guest": 55}}, "-2": {"is_settled": false, "nearest_atoms_Å": {"F": [1.3, 2.83, 2.85, 2.85, 2.98], "Ca": [2.58, 2.61, 2.62]}, "guest_off_its_site_Å": 1.84, "largest_move_of_a_host_atom_Å": 1.81, "the_cell's_moment_μB": 2, "moment_on_the_guest_μB": 1.32, "highest_filled_orbital": {"eV": 5.84, "percent_on_the_guest": 71}, "lowest_empty_orbital": {"eV": 13.1, "percent_on_the_guest": 53}}, "-3": {"is_settled": false, "nearest_atoms_Å": {"F": [1.81, 2.85, 2.98, 3.01, 3.02], "Ca": [2.38, 2.41, 2.42]}, "guest_off_its_site_Å": 2.15, "largest_move_of_a_host_atom_Å": 1.6, "the_cell's_moment_μB": 1, "moment_on_the_guest_μB": 0.72, "highest_filled_orbital": {"eV": 7.19, "percent_on_the_guest": 75}, "lowest_empty_orbital": {"eV": 12.56, "percent_on_the_guest": 60}}}}}, "structure": {"host": {"relaxed_in": "r²SCAN", "relaxed_by": "our DFT code", "cell": {"a": 5.438}, "sites": [["Ca", "4a", 0, 0, 0], ["F", "8c", 0.25, 0.25, 0.25]], "starting_structure": "a measured one from the Crystallography Open Database"}, "defect_in_r²SCAN": {"supercell_vectors_Å": [[-2.719, 5.438, 8.157], [8.157, 5.438, 2.719], [-8.157, 5.438, -2.719]], "the_16_nearest_atoms_from_the_guest_by_charge_Å": {"+2, not settled": [["F", -1.25, 0.26, 0.32], ["F", 0.28, 0.24, -1.26], ["F", 0.38, -1.21, 0.38], ["F", 0.78, 0.89, 0.74], ["F", -2.0, 1.15, -1.9], ["F", -1.96, -2.01, 1.21], ["F", 1.07, -2.05, -1.99], ["F", -1.79, -1.78, -1.81], ["Ca", 2.43, -0.36, 2.43], ["Ca", -0.44, 2.48, 2.4], ["Ca", 2.44, 2.54, -0.41], ["F", 0.93, 0.98, 3.47], ["F", 0.75, 3.28, -1.64], ["F", 3.49, 1.02, 0.96], ["F", 3.28, -1.75, 0.88], ["F", -1.79, 3.29, 0.82]], "0, not settled": [["F", -0.56, 1.07, -0.51], ["F", -1.23, -0.79, 0.35], ["F", 0.38, -0.73, -1.31], ["F", 0.89, 2.47, 1.01], ["Ca", 1.98, 0.83, 2.06], ["Ca", 2.15, -2.1, -0.61], ["Ca", -0.74, -2.09, 2.22], ["F", -2.21, -0.73, -2.12], ["F", 0.85, 2.31, -2.18], ["F", 0.66, -3.14, 0.78], ["F", -2.23, 2.28, 0.97], ["F", 3.25, -0.64, 0.74], ["F", 0.63, -0.62, 3.32], ["F", -2.22, 2.27, -2.13], ["F", 0.7, -3.26, -1.96], ["F", 3.25, -0.64, -1.99]], "-1, not settled": [["F", -0.96, 0.88, -0.15], ["F", 0.29, -0.37, -1.56], ["Ca", 1.75, -1.86, -0.33], ["F", 0.49, 2.56, 1.24], ["F", -2.63, -0.57, 1.2], ["Ca", 1.7, 1.03, 2.34], ["F", 0.46, 2.47, -1.85], ["F", 2.98, -0.45, 1.03], ["Ca", -1.17, -1.8, 2.36], ["F", -2.55, -0.56, -1.85], ["F", 0.3, -3.01, 1.05], ["F", 3.0, -0.44, -1.7], ["F", 0.29, -0.41, 3.48], ["F", 0.33, -3.07, -1.68], ["Ca", 1.65, 0.99, -3.05], ["Ca", -1.11, -1.79, -3.07]], "-2, not settled": [["F", -0.77, 0.76, -0.77], ["Ca", 1.67, 1.07, 1.65], ["Ca", 1.66, -1.68, -1.08], ["Ca", -1.11, -1.67, 1.66], ["F", 0.54, 2.68, 0.54], ["F", 0.54, -0.56, -2.69], ["F", -2.7, -0.54, 0.53], ["F", 0.29, -2.97, 0.33], ["F", 0.32, -0.35, 3.0], ["F", 3.02, -0.35, 0.31], ["F", 0.46, 2.51, -2.56], ["F", -2.57, 2.51, 0.46], ["F", -2.55, -0.46, -2.57], ["F", 0.3, 2.36, 3.11], ["F", 3.11, 2.36, 0.27], ["F", 0.32, -3.11, -2.38]], "-3, not settled": [["F", 1.0, 1.05, 1.03], ["Ca", 1.44, -1.21, 1.41], ["Ca", 1.46, 1.42, -1.25], ["Ca", -1.29, 1.44, 1.45], ["F", 0.27, -2.8, 0.29], ["F", 0.28, 0.34, -2.9], ["F", -0.03, 2.98, 0.06], ["F", -2.96, 0.37, 0.31], ["F", 0.05, 0.07, 3.04], ["F", 3.06, 0.12, 0.03], ["F", 0.21, -2.68, -2.74], ["F", -2.76, -2.67, 0.19], ["F", 2.9, -2.57, 0.06], ["F", -2.74, 0.24, -2.74], ["F", 0.06, -2.6, 2.89], ["F", 0.08, 2.89, -2.6]]}}}, "notes": {"on all the methods": ["Charges from +2 to −4 were calculated, in a supercell of 60 atoms whose images lie 10.2 Å apart. There, at one mean-value k-point, away from Γ, VASP relaxed 30 defect structures with PBEsol, and then, with r²SCAN, the best at each charge that the defect held. A relaxation stops, often at its first step in the second functional, once it is predicted to gain under 4 meV more in the first or 8 meV in the second (16 after its first step), and that gain is counted. One that runs out of steps may have up to 50 meV left. The size correction (after Kumagai and Oba) uses a static permittivity of 7.2.", "At a charge of −3 it has moved so far that it is really an interstitial beside a vacancy.", "Only the nearest neighbours are listed, so longer bonds may be left out.", "Every value leaves out spin–orbit coupling, which in r²SCAN hardly changes the host's gap.", "The host was relaxed with its symmetry kept. On a coarser k-mesh that both codes took, VASP's gap with the supercell's PAW files differs from our DFT code's in HSE06 by −0.006 eV (−0.1%), and in DD-RSH-CAM by −0.030 eV (−0.2%).", "DD-RSH-CAM's share of exact exchange comes from the electronic permittivity in r²SCAN, and wasn't made self-consistent. Fitted to the screening in the random-phase approximation on r²SCAN's bands, its inverse range is 1.51 Å⁻¹.", "The search can miss a lower structure. In the quickest 59 settled defects of a random sample, twelve further random starting structures at each charge that they held lowered the least energy at some Fermi level by over 0.1 eV in 8, in r²SCAN's first supercell, and by up to 1.3 eV (26% of that gap). This record's search had no such random structures.", "To scale any error here, 0.1 eV is 1.1% of this crystal's gap in HSE06. The tests and other runs of ours that the methods' notes cite mostly used earlier builds of the programs."], "on r²SCAN": ["The band edges are HSE06's, by our DFT code, 9.4 eV apart, with the top placed by VASP. Aligned by the mean electrostatic potential, HSE06's valence-band top lies 1.04 eV below r²SCAN's, and its conduction-band bottom 0.37 eV above r²SCAN's, whose gap is 8.04 eV with the supercell's settings. Unless it is said below, a deep level stays put while those edges move, so its depth changes by that edge's shift.", "The defect's levels aren't settled, since at a charge of −4 a rearrangement reached the far half of the cell. Started from the same rearrangement, the perfect supercell gains nothing that matters in PBEsol, so the rearrangement is the defect's own, and reaches too far for this cell.", "The study goes on without counting those runs of the defect, so none of the numbers below is settled. That leaves no calculated state at a charge of −4, though one there may be stable. It may lie far lower, so any formation energy below may be far too high, and any charge beyond those that were calculated is a guess. As the Fermi level rises through the gap, the defect's charge goes from +2 to 0, then −1, then −2, then −3. (+2/0) lies 4.36 eV above the valence-band top and 5.08 eV below the conduction-band bottom. It takes more than one electron at once (negative U), and there the charge +1 lies 0.40 eV higher. (0/−1) lies 5.34 eV above the valence-band top and 4.10 eV below the conduction-band bottom. (−1/−2) lies 6.33 eV above the valence-band top and 3.12 eV below the conduction-band bottom. (−2/−3) lies 8.68 eV above the valence-band top and 0.76 eV below the conduction-band bottom.", "At a charge of +2, it has 4 F at 1.31 to 1.39 Å, where Ca had 8 F at 2.35 Å (of which 4 F are now 2.98 to 3.11 Å away), and lies 0.8 Å off the site, and 3 F atoms have moved 0.9 to 1.1 Å towards the defect's site. At a charge of 0, it has 3 F at 1.31 to 1.54 Å, where Ca had 8 F at 2.35 Å (of which 5 F are now 2.81 to 3.82 Å away), and lies 1.2 Å off the site, and one F atom has moved 2.4 Å towards the defect's site. At a charge of −1, with one unpaired electron and 76% of the atoms' spin on one C, it has 2 F at 1.31 to 1.63 Å, where Ca had 8 F at 2.35 Å (of which 6 F are now 2.88 to 3.98 Å away), and lies 1.5 Å off the site, and one F atom has moved 2.1 Å towards the defect's site. At a charge of −2, with two unpaired electrons and 71% of the atoms' spin on one C, it has 1 F at 1.33 Å, where Ca had 8 F at 2.35 Å (of which 7 F are now 2.78 to 4.38 Å away), and lies 1.8 Å off the site, and one F atom has moved 1.9 Å towards the defect's site. At a charge of −3, with one unpaired electron and 77% of the atoms' spin on one C, it has 1 F at 1.78 Å, where Ca had 8 F at 2.35 Å (of which 7 F are now 2.82 to 4.73 Å away), and lies 2.2 Å off the site, and one F atom has moved 1.6 Å away from the defect's site.", "Formation energy, not settled: 5.96 eV with the Fermi level in mid-gap (−2.77 eV at the valence-band top and −2.02 eV at the conduction-band bottom), under the conditions of growth that favour the defect most, with chemical potentials, counted from the elements at 0 K, of 0.00 eV for C and −7.71 eV for Ca, in equilibrium with elemental C and solid CF₄ from the Materials Project. Where the energy is below zero, the defect would form until it had moved the Fermi level.", "At a charge of +1 the defect can capture a hole from the valence-band top, which frees 4.76 eV. Its luminescence isn't settled, since its levels aren't, so these numbers are only for information. The atoms then move, by 6.9 amu^½ Å in mass-weighted distance, and give 4.83 eV to phonons, which is more than that, so it gives off no light. Of that relaxation, 0.69 eV is the correction for the cell's size, mostly for the ions' polarisation beyond it. The motion and its forces are only those within the cell. By the forces that set off that motion, the phonons' mean energy is 29 meV, and so the Huang–Rhys factor is 166. The two states' parabolas cross 0.00 eV up, which is the classical barrier to capture without light. Any error in HSE06's gap passes into these energies. This capture is at the level (+2/+1), 4.76 eV above the valence-band top and 4.68 eV below the conduction-band bottom. That isn't among the levels above, since the state at a charge of +1 misses being stable by 0.40 eV where it comes nearest. In that state, with one unpaired electron and 69% of the atoms' spin on one C, it has 4 F at 1.32 to 2.42 Å, where Ca had 8 F at 2.35 Å (of which 4 F are now 2.93 to 3.13 Å away), and lies 0.7 Å off the site, and 2 F atoms have moved 0.9 to 1.0 Å towards the defect's site.", "These further numbers aren't settled. A state at a charge of −4 isn't counted, since a rearrangement reached the far half of the cell. If it is counted, then by r²SCAN's own states, at +2, +1, 0, −1, −2, −3 and −4, (−2/−4) lies 1.10 eV below the conduction-band bottom.", "The chemical potentials rest on energies at 0 K in r²SCAN, by our DFT code, of the elements, the host and any competing phases, each relaxed within its symmetry and searched for lower magnetic states in small cells. Those phases were picked from lists of known and predicted crystals by earlier calculations and learned potentials' estimates, so one may have been missed. Unmeasured cells that seem to be only the host with a little of the guest weren't counted.", "The potentials depend on a compound that is made of molecules, and is counted as a solid at 0 K. If it's a gas in a real growth, the defect's cost could differ by an eV or more."], "on HSE06": ["The defect's levels aren't settled, since at a charge of −4 a rearrangement reached the far half of the cell. Started from the same rearrangement, the perfect supercell gains nothing that matters in PBEsol, so the rearrangement is the defect's own, and reaches too far for this cell. The study goes on without counting those runs of the defect, so none of the numbers below is settled. That leaves no calculated state at a charge of −4, though one there may be stable. It may lie far lower, so any formation energy below may be far too high, and any charge beyond those that were calculated is a guess.", "Our DFT code then relaxed the perfect cell and seven of the defect's structures in HSE06, on the same lattice. The perfect cell's atoms hardly moved. The valence-band top is the perfect cell's highest level, moved by HSE06's step from its k-point to the true top, and the gap of 9.4 eV is HSE06's by our DFT code.", "At each structure's end our DFT code searched for a lower electronic state, with the net spin free. The atoms were held in that search, so it can miss a state that is lower only once they have moved. For the states that count it found none more than 0.03 eV lower.", "As the Fermi level rises through the gap, the defect's charge goes from +2 to 0, then −1, then −2, then −3. (+2/0) lies 4.76 eV above the valence-band top and 4.68 eV below the conduction-band bottom. It takes more than one electron at once (negative U), and there the charge +1 lies 0.55 eV higher. (0/−1) lies 5.68 eV above the valence-band top and 3.76 eV below the conduction-band bottom. (−1/−2) lies 6.44 eV above the valence-band top and 3.00 eV below the conduction-band bottom. (−2/−3) lies 8.93 eV above the valence-band top and 0.52 eV below the conduction-band bottom.", "Counting from the valence-band top, the study from r²SCAN's energies, in the same gap, has (+2/0) at 4.36 eV; (0/−1) at 5.34 eV; (−1/−2) at 6.33 eV; (−2/−3) at 8.68 eV.", "At a charge of +2, it has 4 F at 1.29 to 1.37 Å, where Ca had 8 F at 2.35 Å (of which 4 F are now 3.02 to 3.17 Å away), and lies 0.8 Å off the site, and 3 F atoms have moved 1.0 to 1.1 Å towards the defect's site. At a charge of 0, it has 3 F at 1.29 to 1.52 Å, where Ca had 8 F at 2.35 Å (of which 5 F are now 2.84 to 3.85 Å away), and lies 1.2 Å off the site, and one F atom has moved 2.4 Å towards the defect's site. At a charge of −1, with one unpaired electron and 66% of the atoms' spin on one C, it has 2 F at 1.29 to 1.62 Å, where Ca had 8 F at 2.35 Å (of which 6 F are now 2.90 to 4.00 Å away), and lies 1.5 Å off the site, and one F atom has moved 2.1 Å towards the defect's site. At a charge of −2, with two unpaired electrons and 64% of the atoms' spin on one C, it has 1 F at 1.32 Å, where Ca had 8 F at 2.35 Å (of which 7 F are now 2.80 to 4.41 Å away), and lies 1.8 Å off the site, and one F atom has moved 1.8 Å towards the defect's site. At a charge of −3, with one unpaired electron and 70% of the atoms' spin on one C, it has 1 F at 1.79 Å, where Ca had 8 F at 2.35 Å (of which 7 F are now 2.82 to 4.74 Å away), and lies 2.2 Å off the site, and one F atom has moved 1.6 Å away from the defect's site.", "The defect's own relaxation in HSE06 gained 0.07 eV at +2, 0.09 eV at +1, 0.05 eV at 0, 0.04 eV at −1, 0.03 eV at −2 and 0.01 eV at −3.", "At a charge of −1 the defect can capture a hole from the valence-band top, which frees 5.68 eV. Its luminescence isn't settled, since its levels aren't, so these numbers are only for information. The atoms then move, by 7.4 amu^½ Å in mass-weighted distance, and give 2.18 eV to phonons, so the emission peaks at 3.50 eV. Of that relaxation, 0.68 eV is the correction for the cell's size, mostly for the ions' polarisation beyond it. The motion and its forces are only those within the cell. By the forces that set off that motion, the phonons' mean energy is 94 meV, and so the Huang–Rhys factor is 23. That makes the band 1.07 eV wide at half its height in the cold, and 1.09 eV at 300 K. The two states' parabolas cross 1.4 eV up, which is the classical barrier to capture without light. Any error in HSE06's gap passes into these energies.", "These further numbers aren't settled. A state at a charge of −4 isn't counted, since a rearrangement reached the far half of the cell before the hybrid's own relaxation. If it is counted, then by HSE06's own states, at +2, +1, 0, −1, −2, −3 and −4, (−2/−4) lies 0.87 eV below the conduction-band bottom."], "on DD-RSH-CAM": ["The defect's levels aren't settled, since at a charge of −4 a rearrangement reached the far half of the cell. Started from the same rearrangement, the perfect supercell gains nothing that matters in PBEsol, so the rearrangement is the defect's own, and reaches too far for this cell. The study goes on without counting those runs of the defect, so none of the numbers below is settled. That leaves no calculated state at a charge of −4, though one there may be stable. It may lie far lower, so any formation energy below may be far too high, and any charge beyond those that were calculated is a guess.", "Our DFT code then relaxed the perfect cell and seven of the defect's structures in DD-RSH-CAM, on the same lattice. The perfect cell's atoms hardly moved. The valence-band top is the perfect cell's highest level, moved by DD-RSH-CAM's step from its k-point to the true top, and the gap of 13.3 eV is DD-RSH-CAM's by our DFT code. DD-RSH-CAM's share of exact exchange falls from 100% at short range to 46% at long range, which is the inverse of the crystal's electronic permittivity, and is half way between at 0.3 Å.", "At each structure's end our DFT code searched for a lower electronic state, with the net spin free. The atoms were held in that search, so it can miss a state that is lower only once they have moved. For the states that count it found none more than 0.03 eV lower.", "As the Fermi level rises through the gap, the defect's charge goes from +2 to 0, then −1, then −2, then −3. (+2/0) lies 7.76 eV above the valence-band top and 5.58 eV below the conduction-band bottom. It takes more than one electron at once (negative U), and there the charge +1 lies 0.56 eV higher. (0/−1) lies 8.60 eV above the valence-band top and 4.74 eV below the conduction-band bottom. (−1/−2) lies 9.13 eV above the valence-band top and 4.22 eV below the conduction-band bottom. (−2/−3) lies 11.89 eV above the valence-band top and 1.46 eV below the conduction-band bottom.", "Counting from the valence-band top, the study from r²SCAN's energies, in HSE06's gap of 9.4 eV, has (+2/0) at 4.36 eV; (0/−1) at 5.34 eV; (−1/−2) at 6.33 eV; (−2/−3) at 8.68 eV. That puts (+2/0) 5.08 eV, (0/−1) 4.10 eV, (−1/−2) 3.12 eV and (−2/−3) 0.76 eV below HSE06's conduction-band bottom.", "At a charge of +2, it has 4 F at 1.27 to 1.34 Å, where Ca had 8 F at 2.35 Å (of which 4 F are now 3.03 to 3.21 Å away), and lies 0.8 Å off the site, and 3 F atoms have moved 1.0 to 1.1 Å towards the defect's site. At a charge of 0, it has 3 F at 1.28 to 1.45 Å, where Ca had 8 F at 2.35 Å (of which 5 F are now 2.89 to 3.91 Å away), and lies 1.3 Å off the site, and one F atom has moved 2.3 Å towards the defect's site. At a charge of −1, with one unpaired electron and 68% of the atoms' spin on one C, it has 2 F at 1.27 to 1.59 Å, where Ca had 8 F at 2.35 Å (of which 6 F are now 2.94 to 4.03 Å away), and lies 1.5 Å off the site, and one F atom has moved 2.1 Å towards the defect's site. At a charge of −2, with two unpaired electrons and 66% of the atoms' spin on one C, it has 1 F at 1.30 Å, where Ca had 8 F at 2.35 Å (of which 7 F are now 2.83 to 4.47 Å away), and lies 1.8 Å off the site, and one F atom has moved 1.8 Å towards the defect's site. At a charge of −3, with one unpaired electron and 72% of the atoms' spin on one C, it has 1 F at 1.81 Å, where Ca had 8 F at 2.35 Å (of which 7 F are now 2.85 to 4.74 Å away), and lies 2.1 Å off the site, and one F atom has moved 1.6 Å away from the defect's site.", "The defect's own relaxation in DD-RSH-CAM gained 0.30 eV at +2, 0.30 eV at +1, 0.24 eV at 0, 0.14 eV at −1, 0.10 eV at −2 and 0.08 eV at −3.", "At a charge of −1 the defect can capture a hole from the valence-band top, which frees 8.60 eV. Its luminescence isn't settled, since its levels aren't, so these numbers are only for information. The atoms then move, by 7.8 amu^½ Å in mass-weighted distance, and give 2.45 eV to phonons, so the emission peaks at 6.15 eV. Of that relaxation, 0.71 eV is the correction for the cell's size, mostly for the ions' polarisation beyond it. The motion and its forces are only those within the cell. By the forces that set off that motion, the phonons' mean energy is 97 meV, and so the Huang–Rhys factor is 25. That makes the band 1.15 eV wide at half its height in the cold, and 1.18 eV at 300 K. The two states' parabolas cross 3.9 eV up, which is the classical barrier to capture without light. Any error in DD-RSH-CAM's gap passes into these energies.", "These further numbers aren't settled. A state at a charge of −4 isn't counted, since a rearrangement reached the far half of the cell before the hybrid's own relaxation. If it is counted, then by DD-RSH-CAM's own states, at +2, +1, 0, −1, −2, −3 and −4, (−2/−4) lies 1.87 eV below the conduction-band bottom."]}, "run_times": ["HSE06 single point, with a search for lower states, in our DFT code, 2 runs (60 atoms): 73 to 194 s each on 8 vCPUs (AMD EPYC).", "HSE06 relaxation, with a search for lower states, in our DFT code, 8 runs (60 atoms): 82 to 1,549 s each on 8 vCPUs (AMD EPYC, Intel Xeon).", "HSE06 band edges of the host in our DFT code (3 atoms): 7 s on 16 vCPUs (AMD EPYC).", "DD-RSH-CAM single point, with a search for lower states, in our DFT code, 2 runs (60 atoms): 270 to 280 s each on 8 vCPUs (AMD EPYC, Intel Xeon).", "DD-RSH-CAM relaxation, with a search for lower states, in our DFT code, 8 runs (60 atoms): 139 to 2,297 s each on 8 vCPUs (AMD EPYC, Intel Xeon).", "DD-RSH-CAM band edges of the host in our DFT code (3 atoms): 8 s on 16 vCPUs (AMD EPYC)."]}